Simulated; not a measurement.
{"formula": "ZrTaC2", "space_group": "P4/mmm", "property": "Bader charges", "method": {"name": "r²SCAN, with Bader's analysis of the density", "program": "our DFT code", "known_error": "In our tests on over 100 crystals, our DFT code's and VASP's mean charges of an element differed by 0.01 e in the median, and by about 0.3 e at most, in perchlorates, where our DFT code's match a calculation with all the electrons."}, "notes": ["A Bader charge is not an oxidation state: in a salt it's usually smaller, and in an alloy it also counts how the atoms share the space.", "Our own script averages the atoms' charges, and gives any maximum of the density on a bond between two like atoms of a non-metal or metalloid to those atoms.", "Electrons between the atoms, as in an electride, count as an atom's unless the density has a maximum there.", "The values leave out spin–orbit coupling."], "values": {"mean_charges_e": {"Zr": 1.99, "Ta": 1.99, "C": -1.99}, "mean_basin_volumes_Å3": {"Zr": 10.7, "Ta": 11.5, "C": 12.8}}, "structure": {"cell": {"a": 3.239, "c": 4.565}, "sites": [["Zr", "1a", 0, 0, 0], ["Ta", "1d", 0.5, 0.5, 0.5], ["C", "1b", 0, 0, 0.5], ["C", "1c", 0.5, 0.5, 0]], "relaxed_in": "r²SCAN", "starting_structure": "a calculated one from the Open Quantum Materials Database"}, "ground_state": {"method": "r²SCAN", "program": "our DFT code", "energy_above_hull_meV_per_atom": 49, "magnetic_order": "none"}, "notes_on_the_results": {"notes": ["The remaining notes are on the crystal's structure and ground state.", "The crystal lies 49 meV per atom above another structure of this formula, one from the Materials Project in space group R-3m."]}, "run_times": {"this_property": ["Our DFT code, r²SCAN single point with Bader charges (4 atoms, 4,356 k-points): 13 s on 4 vCPUs (AMD EPYC)."]}}